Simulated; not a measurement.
{"series": "Added O atoms in amorphous In–Ga–Zn oxide (In:Ga:Zn = 2:1:2)", "what_changes": "the site", "about": "These values are gathered from the members' own records, and the series may have further members that aren't given here. A pair of members is compared in the methods that have both. The methods disagree on it if two put it in opposite orders, each by more than any stated margin, and it's otherwise too close to tell if one is within that margin. Signs are counted likewise. A percentage is null where the mean size is within the margin. Agreement between methods doesn't show that they're right.", "quantities": [{"quantity": "the barrier of the lowest hop found at charge −2 (the spare oxide ion moves on), in eV"}, {"quantity": "the barrier of the lowest hop found at charge 0 (the O–O bond passes to another pair of O), in eV"}, {"quantity": "the level (0/−2) from the conduction edge, in eV", "methods_and_checks": ["Plane-wave PAW DFT in our DFT code, in periodic amorphous cells of about 72 metal atoms that a learned potential quenched and r²SCAN relaxed. r²SCAN found the structures, and the hybrids are single points there. DD-PBE0 has 1/ε∞ of exact exchange, and HISS is a double range-separated hybrid. Each site is an O that was chosen at random, apart from its cell's others. \"HSE06, relaxed\" is no single point, but has each structure converged again in HSE06. At each charge DFT relaxed starting structures about the site. Where a first round of those gave a form of the wanted sort, with an even number of electrons, a learned potential proposed more. The lowest form of that sort was taken, which needn't be the lowest in the cell. Where hops were searched, it then settled, step by step, into any lower minimum that it reaches with its charge kept, either over less than 0.2 eV or, if that minimum is no hop away, by a way no higher than its lowest hop. The film wasn't annealed about it. At −2 the added O is an oxide ion like the rest, and is taken to be the one that is left over when all O are matched to the perfect film's sites by the least movement. At 0 two O are bonded, as a peroxide. The first starts lay within about 3.5 Å of the chosen O, and were followed wherever they relaxed to. The charge −1, which has one hole within 4.2 Å of the added O, was searched from their forms. A single hole counts as trapped if two atoms have at least 0.45 of its spin in r²SCAN, by Hirshfeld's moments. r²SCAN tends to spread a hole, and to distort the film too little about it. It may find none where a hybrid would, and the hybrids' single points may bind one too weakly. That, or a missed form, would make the correlation energy U too low. So a hole was also relaxed in HSE06 directly, with the metals pushed back from one O near the defect, and the spin set there. It began from r²SCAN's lowest minimum, or from the form with no hole, and r²SCAN's starts may include its result. In \"HSE06, relaxed\", levels and comparisons between sites take the lower of the two forms, unless that hole went over 4.2 Å away. Where it's over 0.1 eV the lower, those comparisons leave out the other methods' values that involve this charge, as a film's means always do. They leave out those values in every method where HSE06's hole didn't stay at the defect, and r²SCAN's lies over 0.2 eV above one that spread or went elsewhere. A formation energy has the Fermi level at the same method's conduction edge, counts O from ½O₂ at rest, and has Kumagai and Oba's correction for a charge's images. A level (q/q′) is the Fermi level at which those charges' lowest forms tie. Unless they say otherwise, levels are counted from the same method's conduction edge in the perfect cell, with its atoms at rest, so a positive one is in the band. The valence edge is that cell's highest filled level, and a level under it means that the holes would rather be in the band. Two charges' forms may lie at different places, and what is calculated from both then includes the energy of that move. A site that has no such form, as one that traps nothing, has no value. At 30 sites of ten such defects in three compositions, r²SCAN's search was repeated with up to twice the starts and other random shakes. Of their 55 forms, 51 kept their energy within 0.05 eV. The other four differed by 0.3 to 0.5 eV (20 to 35% of r²SCAN's mean gap), two each way, so a search can miss a lower form. In cells four times as large, relaxed again in r²SCAN at the lower cutoff and with no new search, 55 formation energies moved by 0.13 eV, and 39 levels by 0.12 (root mean squares; both about 9% of that gap). Those of charged added O, of two holes and of two trapped electrons moved by up to 0.5. At the same structures, 16 r²SCAN levels differed in VASP by 0.04 eV, and 47 formation energies by 0.08 (root mean squares; 3 and 6% of that gap). From each method's conduction edge, 27 two-electron levels of added O, and of N, F or Cl in an O's place, lay on average 0.60 eV higher in r²SCAN than in the RPA with G₀W₀'s edge, and 0.42 higher in HSE06 (20 and 14% of G₀W₀'s gap). DD-PBE0's and HISS's differed from the RPA's by 2 and 4% of it (root mean squares). No energy or level of this defect in an amorphous film was compared with a measurement, so those and their trends with composition are unchecked. We found no sound measured energy of a peroxide of In, Ga or Zn. In crystals, the enthalpies of making Li₂O₂, SrO₂ and BaO₂ from their metals' oxides and O₂ were compared with measured ones, at 298 K and with r²SCAN's harmonic modes. HSE06's were too high by 0.29 eV for each added O (a root mean square; 49% of their size), which misses our bar of 0.2 eV, DD-PBE0's by 49%, HISS's by 41% and r²SCAN's by 27%. HSE06's changes between metals were off by 17% of the measured changes, within our bar of 50%. HSE06's gap of amorphous InGaZnO₄ is 21% under measured ones, and DD-PBE0's and HISS's are 8 to 9% over."], "members": [{"member": "cell 1, site 81", "note": "Its charges' forms lie 7.3 Å apart.", "r²SCAN": -0.71, "DD-PBE0": -1.18, "HISS": -1.16, "HSE06, relaxed": -0.85}, {"member": "cell 1, site 93", "note": "Its charges' forms lie 2.5 Å apart. A form of it settled lower while its hops were searched.", "r²SCAN": -0.73, "HSE06": -0.91, "DD-PBE0": -1.28, "HISS": -1.35, "HSE06, relaxed": -0.94}, {"member": "cell 2, site 106", "note": "Its charges' forms lie 6.6 Å apart. A form of it settled lower while its hops were searched.", "r²SCAN": -0.6, "HSE06": -0.73, "DD-PBE0": -1.09, "HISS": -1.08, "HSE06, relaxed": -0.81}, {"member": "cell 2, site 93", "note": "Its charges' forms lie 7.2 Å apart.", "r²SCAN": -1.07, "HSE06": -1.36, "DD-PBE0": -1.74, "HISS": -1.97, "HSE06, relaxed": -1.38}, {"member": "cell 3, site 116", "note": "Its charges' forms lie 4.8 Å apart. A form of it settled lower while its hops were searched.", "r²SCAN": -0.45, "HSE06": -0.58, "DD-PBE0": -0.94, "HISS": -1.0, "HSE06, relaxed": -0.61}, {"member": "cell 3, site 140", "note": "Its charges' forms lie 2.8 Å apart.", "r²SCAN": -0.55, "HSE06": -0.66, "HISS": -1.08, "HSE06, relaxed": -0.7}, {"member": "cell 4, site 117", "note": "Its charges' forms lie 5.2 Å apart.", "HSE06": -0.55, "DD-PBE0": -0.91, "HISS": -0.88}, {"member": "cell 4, site 157", "note": "Its charges' forms lie 7.7 Å apart. A form of it settled lower while its hops were searched.", "HSE06": -0.96, "DD-PBE0": -1.32, "HISS": -1.37, "HSE06, relaxed": -0.99}, {"member": "cell 5, site 157", "note": "Its charges' forms lie 5.9 Å apart. A form of it settled lower while its hops were searched.", "r²SCAN": -0.71, "HSE06": -0.81, "DD-PBE0": -1.17, "HISS": -1.21, "HSE06, relaxed": -0.85}, {"member": "cell 5, site 159", "note": "Its charges' forms lie 6.2 Å apart. A form of it settled lower while its hops were searched.", "r²SCAN": -0.53, "HSE06": -0.71, "DD-PBE0": -1.08, "HISS": -1.13, "HSE06, relaxed": -0.74}, {"member": "cell 6, site 117", "r²SCAN": -0.52, "HSE06": -0.7, "DD-PBE0": -1.07, "HISS": -1.18, "HSE06, relaxed": -0.73}, {"member": "cell 6, site 87", "note": "Its charges' forms lie 2.7 Å apart. A form of it settled lower while its hops were searched.", "r²SCAN": -0.52, "HSE06": -0.57, "DD-PBE0": -0.92, "HSE06, relaxed": -0.59}, {"member": "cell 7, site 105", "note": "A form of it settled lower while its hops were searched.", "r²SCAN": -0.63, "DD-PBE0": -1.18, "HISS": -1.29, "HSE06, relaxed": -0.85}, {"member": "cell 7, site 71", "note": "Its charges' forms lie 4.4 Å apart. A form of it settled lower while its hops were searched.", "r²SCAN": -0.65, "HSE06": -0.84, "DD-PBE0": -1.21, "HISS": -1.27, "HSE06, relaxed": -0.88}]}, {"quantity": "the level (0/−1) from the conduction edge, in eV", "methods_and_checks": ["Plane-wave PAW DFT in our DFT code, in periodic amorphous cells of about 72 metal atoms that a learned potential quenched and r²SCAN relaxed. r²SCAN found the structures, and the hybrids are single points there. DD-PBE0 has 1/ε∞ of exact exchange, and HISS is a double range-separated hybrid. Each site is an O that was chosen at random, apart from its cell's others. \"HSE06, relaxed\" is no single point, but has each structure converged again in HSE06. At each charge DFT relaxed starting structures about the site. Where a first round of those gave a form of the wanted sort, with an even number of electrons, a learned potential proposed more. The lowest form of that sort was taken, which needn't be the lowest in the cell. Where hops were searched, it then settled, step by step, into any lower minimum that it reaches with its charge kept, either over less than 0.2 eV or, if that minimum is no hop away, by a way no higher than its lowest hop. The film wasn't annealed about it. At −2 the added O is an oxide ion like the rest, and is taken to be the one that is left over when all O are matched to the perfect film's sites by the least movement. At 0 two O are bonded, as a peroxide. The first starts lay within about 3.5 Å of the chosen O, and were followed wherever they relaxed to. The charge −1, which has one hole within 4.2 Å of the added O, was searched from their forms. A single hole counts as trapped if two atoms have at least 0.45 of its spin in r²SCAN, by Hirshfeld's moments. r²SCAN tends to spread a hole, and to distort the film too little about it. It may find none where a hybrid would, and the hybrids' single points may bind one too weakly. That, or a missed form, would make the correlation energy U too low. So a hole was also relaxed in HSE06 directly, with the metals pushed back from one O near the defect, and the spin set there. It began from r²SCAN's lowest minimum, or from the form with no hole, and r²SCAN's starts may include its result. In \"HSE06, relaxed\", levels and comparisons between sites take the lower of the two forms, unless that hole went over 4.2 Å away. Where it's over 0.1 eV the lower, those comparisons leave out the other methods' values that involve this charge, as a film's means always do. They leave out those values in every method where HSE06's hole didn't stay at the defect, and r²SCAN's lies over 0.2 eV above one that spread or went elsewhere. A formation energy has the Fermi level at the same method's conduction edge, counts O from ½O₂ at rest, and has Kumagai and Oba's correction for a charge's images. A level (q/q′) is the Fermi level at which those charges' lowest forms tie. Unless they say otherwise, levels are counted from the same method's conduction edge in the perfect cell, with its atoms at rest, so a positive one is in the band. The valence edge is that cell's highest filled level, and a level under it means that the holes would rather be in the band. Two charges' forms may lie at different places, and what is calculated from both then includes the energy of that move. A site that has no such form, as one that traps nothing, has no value. At 30 sites of ten such defects in three compositions, r²SCAN's search was repeated with up to twice the starts and other random shakes. Of their 55 forms, 51 kept their energy within 0.05 eV. The other four differed by 0.3 to 0.5 eV (20 to 35% of r²SCAN's mean gap), two each way, so a search can miss a lower form. In cells four times as large, relaxed again in r²SCAN at the lower cutoff and with no new search, 55 formation energies moved by 0.13 eV, and 39 levels by 0.12 (root mean squares; both about 9% of that gap). Those of charged added O, of two holes and of two trapped electrons moved by up to 0.5. At the same structures, 16 r²SCAN levels differed in VASP by 0.04 eV, and 47 formation energies by 0.08 (root mean squares; 3 and 6% of that gap). From each method's conduction edge, 27 two-electron levels of added O, and of N, F or Cl in an O's place, lay on average 0.60 eV higher in r²SCAN than in the RPA with G₀W₀'s edge, and 0.42 higher in HSE06 (20 and 14% of G₀W₀'s gap). DD-PBE0's and HISS's differed from the RPA's by 2 and 4% of it (root mean squares). No energy or level of this defect in an amorphous film was compared with a measurement, so those and their trends with composition are unchecked. We found no sound measured energy of a peroxide of In, Ga or Zn. In crystals, the enthalpies of making Li₂O₂, SrO₂ and BaO₂ from their metals' oxides and O₂ were compared with measured ones, at 298 K and with r²SCAN's harmonic modes. HSE06's were too high by 0.29 eV for each added O (a root mean square; 49% of their size), which misses our bar of 0.2 eV, DD-PBE0's by 49%, HISS's by 41% and r²SCAN's by 27%. HSE06's changes between metals were off by 17% of the measured changes, within our bar of 50%. HSE06's gap of amorphous InGaZnO₄ is 21% under measured ones, and DD-PBE0's and HISS's are 8 to 9% over."], "members": [{"member": "cell 1, site 81", "note": "Its charges' forms lie 7.8 Å apart.", "r²SCAN": -0.53, "HSE06": -0.4, "DD-PBE0": -0.75, "HISS": -0.63, "HSE06, relaxed": -0.43}, {"member": "cell 1, site 93", "note": "Its charges' forms lie 2.5 Å apart. A form of it settled lower while its hops were searched.", "r²SCAN": -0.59, "HSE06": -0.34, "DD-PBE0": -0.66, "HISS": -0.6, "HSE06, relaxed": -0.58}, {"member": "cell 2, site 106", "note": "Its charges' forms lie 6.7 Å apart.", "r²SCAN": -0.52, "HSE06": -0.28, "DD-PBE0": -0.61, "HISS": -0.46, "HSE06, relaxed": -0.39}, {"member": "cell 2, site 93", "note": "Its charges' forms lie 6.9 Å apart.", "HSE06, relaxed": -1.08}, {"member": "cell 3, site 116", "r²SCAN": 0.04, "HSE06": 0.09, "DD-PBE0": -0.28, "HISS": -0.39, "HSE06, relaxed": 0.07}, {"member": "cell 3, site 140", "note": "Its charges' forms lie 2.7 Å apart.", "HSE06, relaxed": -0.04}, {"member": "cell 4, site 117", "r²SCAN": -0.01, "HSE06": 0.09, "DD-PBE0": -0.26, "HISS": -0.16, "HSE06, relaxed": 0.05}, {"member": "cell 4, site 157", "note": "Its charges' forms lie 7.6 Å apart.", "r²SCAN": -0.7, "HSE06": -0.54, "DD-PBE0": -0.89, "HISS": -0.86, "HSE06, relaxed": -0.58}, {"member": "cell 5, site 157", "note": "Its charges' forms lie 5.8 Å apart.", "r²SCAN": -0.46, "HSE06": -0.32, "DD-PBE0": -0.68, "HISS": -0.69, "HSE06, relaxed": -0.36}, {"member": "cell 5, site 159", "note": "Its charges' forms lie 6.2 Å apart.", "HSE06": -0.13, "DD-PBE0": -0.5, "HISS": -0.56, "HSE06, relaxed": -0.18}, {"member": "cell 6, site 117", "r²SCAN": -0.5, "DD-PBE0": -0.84, "HISS": -0.87, "HSE06, relaxed": -0.5}, {"member": "cell 6, site 87", "note": "Its charges' forms lie 2.7 Å apart.", "HSE06": 0.01, "DD-PBE0": -0.3, "HISS": 0.01}, {"member": "cell 7, site 105", "note": "A form of it settled lower while its hops were searched.", "r²SCAN": -0.39, "HSE06": -0.39, "DD-PBE0": -0.75, "HISS": -0.81, "HSE06, relaxed": -0.41}, {"member": "cell 7, site 71", "note": "Its charges' forms lie 5.0 Å apart.", "r²SCAN": -0.5, "HSE06": -0.17, "DD-PBE0": -0.49, "HISS": -0.3, "HSE06, relaxed": -0.44}]}, {"quantity": "the level (−1/−2) from the conduction edge, in eV", "methods_and_checks": ["Plane-wave PAW DFT in our DFT code, in periodic amorphous cells of about 72 metal atoms that a learned potential quenched and r²SCAN relaxed. r²SCAN found the structures, and the hybrids are single points there. DD-PBE0 has 1/ε∞ of exact exchange, and HISS is a double range-separated hybrid. Each site is an O that was chosen at random, apart from its cell's others. \"HSE06, relaxed\" is no single point, but has each structure converged again in HSE06. At each charge DFT relaxed starting structures about the site. Where a first round of those gave a form of the wanted sort, with an even number of electrons, a learned potential proposed more. The lowest form of that sort was taken, which needn't be the lowest in the cell. Where hops were searched, it then settled, step by step, into any lower minimum that it reaches with its charge kept, either over less than 0.2 eV or, if that minimum is no hop away, by a way no higher than its lowest hop. The film wasn't annealed about it. At −2 the added O is an oxide ion like the rest, and is taken to be the one that is left over when all O are matched to the perfect film's sites by the least movement. At 0 two O are bonded, as a peroxide. The first starts lay within about 3.5 Å of the chosen O, and were followed wherever they relaxed to. The charge −1, which has one hole within 4.2 Å of the added O, was searched from their forms. A single hole counts as trapped if two atoms have at least 0.45 of its spin in r²SCAN, by Hirshfeld's moments. r²SCAN tends to spread a hole, and to distort the film too little about it. It may find none where a hybrid would, and the hybrids' single points may bind one too weakly. That, or a missed form, would make the correlation energy U too low. So a hole was also relaxed in HSE06 directly, with the metals pushed back from one O near the defect, and the spin set there. It began from r²SCAN's lowest minimum, or from the form with no hole, and r²SCAN's starts may include its result. In \"HSE06, relaxed\", levels and comparisons between sites take the lower of the two forms, unless that hole went over 4.2 Å away. Where it's over 0.1 eV the lower, those comparisons leave out the other methods' values that involve this charge, as a film's means always do. They leave out those values in every method where HSE06's hole didn't stay at the defect, and r²SCAN's lies over 0.2 eV above one that spread or went elsewhere. A formation energy has the Fermi level at the same method's conduction edge, counts O from ½O₂ at rest, and has Kumagai and Oba's correction for a charge's images. A level (q/q′) is the Fermi level at which those charges' lowest forms tie. Unless they say otherwise, levels are counted from the same method's conduction edge in the perfect cell, with its atoms at rest, so a positive one is in the band. The valence edge is that cell's highest filled level, and a level under it means that the holes would rather be in the band. Two charges' forms may lie at different places, and what is calculated from both then includes the energy of that move. A site that has no such form, as one that traps nothing, has no value. At 30 sites of ten such defects in three compositions, r²SCAN's search was repeated with up to twice the starts and other random shakes. Of their 55 forms, 51 kept their energy within 0.05 eV. The other four differed by 0.3 to 0.5 eV (20 to 35% of r²SCAN's mean gap), two each way, so a search can miss a lower form. In cells four times as large, relaxed again in r²SCAN at the lower cutoff and with no new search, 55 formation energies moved by 0.13 eV, and 39 levels by 0.12 (root mean squares; both about 9% of that gap). Those of charged added O, of two holes and of two trapped electrons moved by up to 0.5. At the same structures, 16 r²SCAN levels differed in VASP by 0.04 eV, and 47 formation energies by 0.08 (root mean squares; 3 and 6% of that gap). From each method's conduction edge, 27 two-electron levels of added O, and of N, F or Cl in an O's place, lay on average 0.60 eV higher in r²SCAN than in the RPA with G₀W₀'s edge, and 0.42 higher in HSE06 (20 and 14% of G₀W₀'s gap). DD-PBE0's and HISS's differed from the RPA's by 2 and 4% of it (root mean squares). No energy or level of this defect in an amorphous film was compared with a measurement, so those and their trends with composition are unchecked. We found no sound measured energy of a peroxide of In, Ga or Zn. In crystals, the enthalpies of making Li₂O₂, SrO₂ and BaO₂ from their metals' oxides and O₂ were compared with measured ones, at 298 K and with r²SCAN's harmonic modes. HSE06's were too high by 0.29 eV for each added O (a root mean square; 49% of their size), which misses our bar of 0.2 eV, DD-PBE0's by 49%, HISS's by 41% and r²SCAN's by 27%. HSE06's changes between metals were off by 17% of the measured changes, within our bar of 50%. HSE06's gap of amorphous InGaZnO₄ is 21% under measured ones, and DD-PBE0's and HISS's are 8 to 9% over."], "members": [{"member": "cell 1, site 81", "r²SCAN": -0.89, "HSE06": -1.23, "DD-PBE0": -1.6, "HISS": -1.7, "HSE06, relaxed": -1.26}, {"member": "cell 1, site 93", "r²SCAN": -0.86, "HSE06": -1.49, "DD-PBE0": -1.89, "HISS": -2.09, "HSE06, relaxed": -1.31}, {"member": "cell 2, site 106", "note": "A form of it settled lower while its hops were searched.", "r²SCAN": -0.67, "HSE06": -1.19, "DD-PBE0": -1.57, "HISS": -1.7, "HSE06, relaxed": -1.23}, {"member": "cell 2, site 93", "HSE06, relaxed": -1.69}, {"member": "cell 3, site 116", "note": "Its charges' forms lie 4.6 Å apart. A form of it settled lower while its hops were searched.", "r²SCAN": -0.93, "HSE06": -1.25, "DD-PBE0": -1.6, "HISS": -1.6, "HSE06, relaxed": -1.29}, {"member": "cell 3, site 140", "HSE06, relaxed": -1.36}, {"member": "cell 4, site 117", "note": "Its charges' forms lie 4.7 Å apart.", "r²SCAN": -0.94, "HSE06": -1.2, "DD-PBE0": -1.56, "HISS": -1.6}, {"member": "cell 4, site 157", "note": "A form of it settled lower while its hops were searched.", "r²SCAN": -0.96, "HSE06": -1.38, "DD-PBE0": -1.75, "HISS": -1.88, "HSE06, relaxed": -1.4}, {"member": "cell 5, site 157", "note": "A form of it settled lower while its hops were searched.", "r²SCAN": -0.96, "HSE06": -1.31, "DD-PBE0": -1.67, "HISS": -1.72, "HSE06, relaxed": -1.34}, {"member": "cell 5, site 159", "note": "A form of it settled lower while its hops were searched.", "r²SCAN": -0.92, "HSE06": -1.29, "DD-PBE0": -1.65, "HISS": -1.7, "HSE06, relaxed": -1.3}, {"member": "cell 6, site 117", "r²SCAN": -0.53, "HSE06": -0.93, "DD-PBE0": -1.31, "HISS": -1.49, "HSE06, relaxed": -0.96}, {"member": "cell 6, site 87", "note": "A form of it settled lower while its hops were searched.", "r²SCAN": -0.52, "HSE06": -1.14, "DD-PBE0": -1.54, "HISS": -1.68, "HSE06, relaxed": -0.92}, {"member": "cell 7, site 105", "note": "Its charges' forms lie 2.1 Å apart.", "r²SCAN": -0.86, "HSE06": -1.25, "DD-PBE0": -1.62, "HISS": -1.77, "HSE06, relaxed": -1.29}, {"member": "cell 7, site 71", "note": "A form of it settled lower while its hops were searched.", "r²SCAN": -0.81, "HSE06": -1.52, "DD-PBE0": -1.93, "HISS": -2.24, "HSE06, relaxed": -1.32}], "agreement": {"margin": 0.05, "all methods": {"on_each_member's_sign": {"agree": 12, "disagree": 0}, "on_each_pair's_order": {"agree": 19, "disagree": 18, "too_close_to_tell": 29}}, "r²SCAN against HSE06, relaxed": {"on_each_member's_sign": {"agree": 11, "disagree": 0}, "on_each_pair's_order": {"agree": 30, "disagree": 1, "too_close_to_tell": 24}, "mean_difference": 0.428, "mean_absolute_difference_as_percent_of_the_mean_size": 34.6, "mean_absolute_difference_in_changes_between_members_as_percent_of_their_mean_size": 44.7}, "HSE06 against HSE06, relaxed": {"on_each_member's_sign": {"agree": 11, "disagree": 0}, "on_each_pair's_order": {"agree": 31, "disagree": 2, "too_close_to_tell": 22}, "mean_difference": -0.0327, "mean_absolute_difference_as_percent_of_the_mean_size": 6.2, "mean_absolute_difference_in_changes_between_members_as_percent_of_their_mean_size": 69.1}, "DD-PBE0 against HSE06, relaxed": {"on_each_member's_sign": {"agree": 11, "disagree": 0}, "on_each_pair's_order": {"agree": 29, "disagree": 2, "too_close_to_tell": 24}, "mean_difference": -0.41, "mean_absolute_difference_as_percent_of_the_mean_size": 33.1, "mean_absolute_difference_in_changes_between_members_as_percent_of_their_mean_size": 80.2}, "HISS against HSE06, relaxed": {"on_each_member's_sign": {"agree": 11, "disagree": 0}, "on_each_pair's_order": {"agree": 23, "disagree": 4, "too_close_to_tell": 28}, "mean_difference": -0.541, "mean_absolute_difference_as_percent_of_the_mean_size": 43.7, "mean_absolute_difference_in_changes_between_members_as_percent_of_their_mean_size": 137.7}}}, {"quantity": "the level (0/−2) over the valence edge, in eV", "methods_and_checks": ["Plane-wave PAW DFT in our DFT code, in periodic amorphous cells of about 72 metal atoms that a learned potential quenched and r²SCAN relaxed. r²SCAN found the structures, and the hybrids are single points there. DD-PBE0 has 1/ε∞ of exact exchange, and HISS is a double range-separated hybrid. Each site is an O that was chosen at random, apart from its cell's others. \"HSE06, relaxed\" is no single point, but has each structure converged again in HSE06. At each charge DFT relaxed starting structures about the site. Where a first round of those gave a form of the wanted sort, with an even number of electrons, a learned potential proposed more. The lowest form of that sort was taken, which needn't be the lowest in the cell. Where hops were searched, it then settled, step by step, into any lower minimum that it reaches with its charge kept, either over less than 0.2 eV or, if that minimum is no hop away, by a way no higher than its lowest hop. The film wasn't annealed about it. At −2 the added O is an oxide ion like the rest, and is taken to be the one that is left over when all O are matched to the perfect film's sites by the least movement. At 0 two O are bonded, as a peroxide. The first starts lay within about 3.5 Å of the chosen O, and were followed wherever they relaxed to. The charge −1, which has one hole within 4.2 Å of the added O, was searched from their forms. A single hole counts as trapped if two atoms have at least 0.45 of its spin in r²SCAN, by Hirshfeld's moments. r²SCAN tends to spread a hole, and to distort the film too little about it. It may find none where a hybrid would, and the hybrids' single points may bind one too weakly. That, or a missed form, would make the correlation energy U too low. So a hole was also relaxed in HSE06 directly, with the metals pushed back from one O near the defect, and the spin set there. It began from r²SCAN's lowest minimum, or from the form with no hole, and r²SCAN's starts may include its result. In \"HSE06, relaxed\", levels and comparisons between sites take the lower of the two forms, unless that hole went over 4.2 Å away. Where it's over 0.1 eV the lower, those comparisons leave out the other methods' values that involve this charge, as a film's means always do. They leave out those values in every method where HSE06's hole didn't stay at the defect, and r²SCAN's lies over 0.2 eV above one that spread or went elsewhere. A formation energy has the Fermi level at the same method's conduction edge, counts O from ½O₂ at rest, and has Kumagai and Oba's correction for a charge's images. A level (q/q′) is the Fermi level at which those charges' lowest forms tie. Unless they say otherwise, levels are counted from the same method's conduction edge in the perfect cell, with its atoms at rest, so a positive one is in the band. The valence edge is that cell's highest filled level, and a level under it means that the holes would rather be in the band. Two charges' forms may lie at different places, and what is calculated from both then includes the energy of that move. A site that has no such form, as one that traps nothing, has no value. At 30 sites of ten such defects in three compositions, r²SCAN's search was repeated with up to twice the starts and other random shakes. Of their 55 forms, 51 kept their energy within 0.05 eV. The other four differed by 0.3 to 0.5 eV (20 to 35% of r²SCAN's mean gap), two each way, so a search can miss a lower form. In cells four times as large, relaxed again in r²SCAN at the lower cutoff and with no new search, 55 formation energies moved by 0.13 eV, and 39 levels by 0.12 (root mean squares; both about 9% of that gap). Those of charged added O, of two holes and of two trapped electrons moved by up to 0.5. At the same structures, 16 r²SCAN levels differed in VASP by 0.04 eV, and 47 formation energies by 0.08 (root mean squares; 3 and 6% of that gap). From each method's conduction edge, 27 two-electron levels of added O, and of N, F or Cl in an O's place, lay on average 0.60 eV higher in r²SCAN than in the RPA with G₀W₀'s edge, and 0.42 higher in HSE06 (20 and 14% of G₀W₀'s gap). DD-PBE0's and HISS's differed from the RPA's by 2 and 4% of it (root mean squares). No energy or level of this defect in an amorphous film was compared with a measurement, so those and their trends with composition are unchecked. We found no sound measured energy of a peroxide of In, Ga or Zn. In crystals, the enthalpies of making Li₂O₂, SrO₂ and BaO₂ from their metals' oxides and O₂ were compared with measured ones, at 298 K and with r²SCAN's harmonic modes. HSE06's were too high by 0.29 eV for each added O (a root mean square; 49% of their size), which misses our bar of 0.2 eV, DD-PBE0's by 49%, HISS's by 41% and r²SCAN's by 27%. HSE06's changes between metals were off by 17% of the measured changes, within our bar of 50%. HSE06's gap of amorphous InGaZnO₄ is 21% under measured ones, and DD-PBE0's and HISS's are 8 to 9% over."], "members": [{"member": "cell 1, site 81", "note": "Its charges' forms lie 7.3 Å apart.", "r²SCAN": 0.56, "HSE06": 1.58, "DD-PBE0": 2.06, "HISS": 2.13, "HSE06, relaxed": 1.6}, {"member": "cell 1, site 93", "note": "Its charges' forms lie 2.5 Å apart. A form of it settled lower while its hops were searched.", "r²SCAN": 0.55, "HSE06": 1.49, "DD-PBE0": 1.96, "HISS": 1.95, "HSE06, relaxed": 1.51}, {"member": "cell 2, site 106", "note": "Its charges' forms lie 6.6 Å apart. A form of it settled lower while its hops were searched.", "r²SCAN": 0.56, "HSE06": 1.52, "DD-PBE0": 2.0, "HISS": 2.07, "HSE06, relaxed": 1.53}, {"member": "cell 2, site 93", "note": "Its charges' forms lie 7.2 Å apart.", "r²SCAN": 0.08, "HSE06": 0.9, "DD-PBE0": 1.35, "HISS": 1.18, "HSE06, relaxed": 0.95}, {"member": "cell 3, site 116", "note": "Its charges' forms lie 4.8 Å apart. A form of it settled lower while its hops were searched.", "r²SCAN": 0.76, "HSE06": 1.74, "DD-PBE0": 2.21, "HISS": 2.24, "HSE06, relaxed": 1.75}, {"member": "cell 3, site 140", "note": "Its charges' forms lie 2.8 Å apart.", "r²SCAN": 0.65, "HSE06": 1.65, "DD-PBE0": 2.13, "HISS": 2.15, "HSE06, relaxed": 1.66}, {"member": "cell 4, site 117", "note": "Its charges' forms lie 5.2 Å apart.", "r²SCAN": 0.78, "HSE06": 1.82, "DD-PBE0": 2.31, "HISS": 2.43}, {"member": "cell 4, site 157", "note": "Its charges' forms lie 7.7 Å apart. A form of it settled lower while its hops were searched.", "r²SCAN": 0.43, "HSE06": 1.41, "DD-PBE0": 1.89, "HISS": 1.94, "HSE06, relaxed": 1.44}, {"member": "cell 5, site 157", "note": "Its charges' forms lie 5.9 Å apart. A form of it settled lower while its hops were searched.", "r²SCAN": 0.45, "HSE06": 1.45, "DD-PBE0": 1.93, "HISS": 1.96, "HSE06, relaxed": 1.45}, {"member": "cell 5, site 159", "note": "Its charges' forms lie 6.2 Å apart. A form of it settled lower while its hops were searched.", "r²SCAN": 0.62, "HSE06": 1.55, "DD-PBE0": 2.02, "HISS": 2.04, "HSE06, relaxed": 1.56}, {"member": "cell 6, site 117", "r²SCAN": 0.78, "HSE06": 1.68, "DD-PBE0": 2.15, "HISS": 2.14, "HSE06, relaxed": 1.71}, {"member": "cell 6, site 87", "note": "Its charges' forms lie 2.7 Å apart. A form of it settled lower while its hops were searched.", "r²SCAN": 0.78, "HSE06": 1.81, "DD-PBE0": 2.31, "HISS": 2.49, "HSE06, relaxed": 1.86}, {"member": "cell 7, site 105", "note": "A form of it settled lower while its hops were searched.", "r²SCAN": 0.49, "HSE06": 1.41, "DD-PBE0": 1.89, "HISS": 1.85, "HSE06, relaxed": 1.41}, {"member": "cell 7, site 71", "note": "Its charges' forms lie 4.4 Å apart. A form of it settled lower while its hops were searched.", "r²SCAN": 0.46, "HSE06": 1.39, "DD-PBE0": 1.86, "HISS": 1.87, "HSE06, relaxed": 1.39}], "agreement": {"margin": 0.05, "all methods": {"on_each_member's_sign": {"agree": 14, "disagree": 0}, "on_each_pair's_order": {"agree": 67, "disagree": 2, "too_close_to_tell": 22}}, "HSE06 against r²SCAN": {"on_each_member's_sign": {"agree": 14, "disagree": 0}, "on_each_pair's_order": {"agree": 71, "disagree": 0, "too_close_to_tell": 20}, "mean_difference": 0.961, "mean_absolute_difference_as_percent_of_the_mean_size": 169.2, "mean_absolute_difference_in_changes_between_members_as_percent_of_their_mean_size": 32.4}, "DD-PBE0 against r²SCAN": {"on_each_member's_sign": {"agree": 14, "disagree": 0}, "on_each_pair's_order": {"agree": 71, "disagree": 0, "too_close_to_tell": 20}, "mean_difference": 1.44, "mean_absolute_difference_as_percent_of_the_mean_size": 253.1, "mean_absolute_difference_in_changes_between_members_as_percent_of_their_mean_size": 37.6}, "HISS against r²SCAN": {"on_each_member's_sign": {"agree": 14, "disagree": 0}, "on_each_pair's_order": {"agree": 68, "disagree": 2, "too_close_to_tell": 21}, "mean_difference": 1.46, "mean_absolute_difference_as_percent_of_the_mean_size": 257.7, "mean_absolute_difference_in_changes_between_members_as_percent_of_their_mean_size": 76.6}, "HSE06, relaxed against r²SCAN": {"on_each_member's_sign": {"agree": 13, "disagree": 0}, "on_each_pair's_order": {"agree": 61, "disagree": 0, "too_close_to_tell": 17}, "mean_difference": 0.973, "mean_absolute_difference_as_percent_of_the_mean_size": 176.4, "mean_absolute_difference_in_changes_between_members_as_percent_of_their_mean_size": 32.0}}}, {"quantity": "the level (0/−1) over the valence edge, in eV", "methods_and_checks": ["Plane-wave PAW DFT in our DFT code, in periodic amorphous cells of about 72 metal atoms that a learned potential quenched and r²SCAN relaxed. r²SCAN found the structures, and the hybrids are single points there. DD-PBE0 has 1/ε∞ of exact exchange, and HISS is a double range-separated hybrid. Each site is an O that was chosen at random, apart from its cell's others. \"HSE06, relaxed\" is no single point, but has each structure converged again in HSE06. At each charge DFT relaxed starting structures about the site. Where a first round of those gave a form of the wanted sort, with an even number of electrons, a learned potential proposed more. The lowest form of that sort was taken, which needn't be the lowest in the cell. Where hops were searched, it then settled, step by step, into any lower minimum that it reaches with its charge kept, either over less than 0.2 eV or, if that minimum is no hop away, by a way no higher than its lowest hop. The film wasn't annealed about it. At −2 the added O is an oxide ion like the rest, and is taken to be the one that is left over when all O are matched to the perfect film's sites by the least movement. At 0 two O are bonded, as a peroxide. The first starts lay within about 3.5 Å of the chosen O, and were followed wherever they relaxed to. The charge −1, which has one hole within 4.2 Å of the added O, was searched from their forms. A single hole counts as trapped if two atoms have at least 0.45 of its spin in r²SCAN, by Hirshfeld's moments. r²SCAN tends to spread a hole, and to distort the film too little about it. It may find none where a hybrid would, and the hybrids' single points may bind one too weakly. That, or a missed form, would make the correlation energy U too low. So a hole was also relaxed in HSE06 directly, with the metals pushed back from one O near the defect, and the spin set there. It began from r²SCAN's lowest minimum, or from the form with no hole, and r²SCAN's starts may include its result. In \"HSE06, relaxed\", levels and comparisons between sites take the lower of the two forms, unless that hole went over 4.2 Å away. Where it's over 0.1 eV the lower, those comparisons leave out the other methods' values that involve this charge, as a film's means always do. They leave out those values in every method where HSE06's hole didn't stay at the defect, and r²SCAN's lies over 0.2 eV above one that spread or went elsewhere. A formation energy has the Fermi level at the same method's conduction edge, counts O from ½O₂ at rest, and has Kumagai and Oba's correction for a charge's images. A level (q/q′) is the Fermi level at which those charges' lowest forms tie. Unless they say otherwise, levels are counted from the same method's conduction edge in the perfect cell, with its atoms at rest, so a positive one is in the band. The valence edge is that cell's highest filled level, and a level under it means that the holes would rather be in the band. Two charges' forms may lie at different places, and what is calculated from both then includes the energy of that move. A site that has no such form, as one that traps nothing, has no value. At 30 sites of ten such defects in three compositions, r²SCAN's search was repeated with up to twice the starts and other random shakes. Of their 55 forms, 51 kept their energy within 0.05 eV. The other four differed by 0.3 to 0.5 eV (20 to 35% of r²SCAN's mean gap), two each way, so a search can miss a lower form. In cells four times as large, relaxed again in r²SCAN at the lower cutoff and with no new search, 55 formation energies moved by 0.13 eV, and 39 levels by 0.12 (root mean squares; both about 9% of that gap). Those of charged added O, of two holes and of two trapped electrons moved by up to 0.5. At the same structures, 16 r²SCAN levels differed in VASP by 0.04 eV, and 47 formation energies by 0.08 (root mean squares; 3 and 6% of that gap). From each method's conduction edge, 27 two-electron levels of added O, and of N, F or Cl in an O's place, lay on average 0.60 eV higher in r²SCAN than in the RPA with G₀W₀'s edge, and 0.42 higher in HSE06 (20 and 14% of G₀W₀'s gap). DD-PBE0's and HISS's differed from the RPA's by 2 and 4% of it (root mean squares). No energy or level of this defect in an amorphous film was compared with a measurement, so those and their trends with composition are unchecked. We found no sound measured energy of a peroxide of In, Ga or Zn. In crystals, the enthalpies of making Li₂O₂, SrO₂ and BaO₂ from their metals' oxides and O₂ were compared with measured ones, at 298 K and with r²SCAN's harmonic modes. HSE06's were too high by 0.29 eV for each added O (a root mean square; 49% of their size), which misses our bar of 0.2 eV, DD-PBE0's by 49%, HISS's by 41% and r²SCAN's by 27%. HSE06's changes between metals were off by 17% of the measured changes, within our bar of 50%. HSE06's gap of amorphous InGaZnO₄ is 21% under measured ones, and DD-PBE0's and HISS's are 8 to 9% over."], "members": [{"member": "cell 1, site 81", "note": "Its charges' forms lie 7.8 Å apart.", "r²SCAN": 0.75, "HSE06": 1.99, "DD-PBE0": 2.48, "HISS": 2.67, "HSE06, relaxed": 2.02}, {"member": "cell 1, site 93", "note": "Its charges' forms lie 2.5 Å apart. A form of it settled lower while its hops were searched.", "r²SCAN": 0.68, "HSE06": 2.06, "DD-PBE0": 2.57, "HISS": 2.69, "HSE06, relaxed": 1.87}, {"member": "cell 2, site 106", "note": "Its charges' forms lie 6.7 Å apart.", "r²SCAN": 0.63, "HSE06": 1.98, "DD-PBE0": 2.48, "HISS": 2.69, "HSE06, relaxed": 1.95}, {"member": "cell 2, site 93", "note": "Its charges' forms lie 6.9 Å apart.", "HSE06, relaxed": 1.26}, {"member": "cell 3, site 116", "r²SCAN": 1.24, "HSE06": 2.41, "DD-PBE0": 2.87, "HISS": 2.84, "HSE06, relaxed": 2.43}, {"member": "cell 3, site 140", "note": "Its charges' forms lie 2.7 Å apart.", "HSE06, relaxed": 2.32}, {"member": "cell 4, site 117", "r²SCAN": 1.25, "HSE06": 2.46, "DD-PBE0": 2.96, "HISS": 3.14, "HSE06, relaxed": 2.48}, {"member": "cell 4, site 157", "note": "Its charges' forms lie 7.6 Å apart.", "r²SCAN": 0.55, "HSE06": 1.83, "DD-PBE0": 2.32, "HISS": 2.45, "HSE06, relaxed": 1.85}, {"member": "cell 5, site 157", "note": "Its charges' forms lie 5.8 Å apart.", "r²SCAN": 0.7, "HSE06": 1.94, "DD-PBE0": 2.42, "HISS": 2.48, "HSE06, relaxed": 1.94}, {"member": "cell 5, site 159", "note": "Its charges' forms lie 6.2 Å apart.", "r²SCAN": 1.01, "HSE06": 2.13, "DD-PBE0": 2.6, "HISS": 2.61, "HSE06, relaxed": 2.12}, {"member": "cell 6, site 117", "r²SCAN": 0.79, "HSE06": 1.9, "DD-PBE0": 2.38, "HISS": 2.46, "HSE06, relaxed": 1.94}, {"member": "cell 6, site 87", "note": "Its charges' forms lie 2.7 Å apart.", "r²SCAN": 0.79, "HSE06": 2.39, "DD-PBE0": 2.93, "HISS": 3.34, "HSE06, relaxed": 2.19}, {"member": "cell 7, site 105", "note": "A form of it settled lower while its hops were searched.", "r²SCAN": 0.72, "HSE06": 1.84, "DD-PBE0": 2.32, "HISS": 2.33, "HSE06, relaxed": 1.85}, {"member": "cell 7, site 71", "note": "Its charges' forms lie 5.0 Å apart.", "r²SCAN": 0.61, "HSE06": 2.06, "DD-PBE0": 2.58, "HISS": 2.83, "HSE06, relaxed": 1.83}], "agreement": {"margin": 0.05, "all methods": {"on_each_member's_sign": {"agree": 12, "disagree": 0}, "on_each_pair's_order": {"agree": 30, "disagree": 21, "too_close_to_tell": 15}}, "r²SCAN against HSE06, relaxed": {"on_each_member's_sign": {"agree": 12, "disagree": 0}, "on_each_pair's_order": {"agree": 45, "disagree": 2, "too_close_to_tell": 19}, "mean_difference": -1.23, "mean_absolute_difference_as_percent_of_the_mean_size": 60.3, "mean_absolute_difference_in_changes_between_members_as_percent_of_their_mean_size": 40.1}, "HSE06 against HSE06, relaxed": {"on_each_member's_sign": {"agree": 12, "disagree": 0}, "on_each_pair's_order": {"agree": 45, "disagree": 8, "too_close_to_tell": 13}, "mean_difference": 0.0433, "mean_absolute_difference_as_percent_of_the_mean_size": 3.3, "mean_absolute_difference_in_changes_between_members_as_percent_of_their_mean_size": 42.2}, "DD-PBE0 against HSE06, relaxed": {"on_each_member's_sign": {"agree": 12, "disagree": 0}, "on_each_pair's_order": {"agree": 43, "disagree": 9, "too_close_to_tell": 14}, "mean_difference": 0.537, "mean_absolute_difference_as_percent_of_the_mean_size": 26.3, "mean_absolute_difference_in_changes_between_members_as_percent_of_their_mean_size": 50.0}, "HISS against HSE06, relaxed": {"on_each_member's_sign": {"agree": 12, "disagree": 0}, "on_each_pair's_order": {"agree": 38, "disagree": 12, "too_close_to_tell": 16}, "mean_difference": 0.672, "mean_absolute_difference_as_percent_of_the_mean_size": 32.9, "mean_absolute_difference_in_changes_between_members_as_percent_of_their_mean_size": 102.4}}}, {"quantity": "the level (−1/−2) over the valence edge, in eV", "methods_and_checks": ["Plane-wave PAW DFT in our DFT code, in periodic amorphous cells of about 72 metal atoms that a learned potential quenched and r²SCAN relaxed. r²SCAN found the structures, and the hybrids are single points there. DD-PBE0 has 1/ε∞ of exact exchange, and HISS is a double range-separated hybrid. Each site is an O that was chosen at random, apart from its cell's others. \"HSE06, relaxed\" is no single point, but has each structure converged again in HSE06. At each charge DFT relaxed starting structures about the site. Where a first round of those gave a form of the wanted sort, with an even number of electrons, a learned potential proposed more. The lowest form of that sort was taken, which needn't be the lowest in the cell. Where hops were searched, it then settled, step by step, into any lower minimum that it reaches with its charge kept, either over less than 0.2 eV or, if that minimum is no hop away, by a way no higher than its lowest hop. The film wasn't annealed about it. At −2 the added O is an oxide ion like the rest, and is taken to be the one that is left over when all O are matched to the perfect film's sites by the least movement. At 0 two O are bonded, as a peroxide. The first starts lay within about 3.5 Å of the chosen O, and were followed wherever they relaxed to. The charge −1, which has one hole within 4.2 Å of the added O, was searched from their forms. A single hole counts as trapped if two atoms have at least 0.45 of its spin in r²SCAN, by Hirshfeld's moments. r²SCAN tends to spread a hole, and to distort the film too little about it. It may find none where a hybrid would, and the hybrids' single points may bind one too weakly. That, or a missed form, would make the correlation energy U too low. So a hole was also relaxed in HSE06 directly, with the metals pushed back from one O near the defect, and the spin set there. It began from r²SCAN's lowest minimum, or from the form with no hole, and r²SCAN's starts may include its result. In \"HSE06, relaxed\", levels and comparisons between sites take the lower of the two forms, unless that hole went over 4.2 Å away. Where it's over 0.1 eV the lower, those comparisons leave out the other methods' values that involve this charge, as a film's means always do. They leave out those values in every method where HSE06's hole didn't stay at the defect, and r²SCAN's lies over 0.2 eV above one that spread or went elsewhere. A formation energy has the Fermi level at the same method's conduction edge, counts O from ½O₂ at rest, and has Kumagai and Oba's correction for a charge's images. A level (q/q′) is the Fermi level at which those charges' lowest forms tie. Unless they say otherwise, levels are counted from the same method's conduction edge in the perfect cell, with its atoms at rest, so a positive one is in the band. The valence edge is that cell's highest filled level, and a level under it means that the holes would rather be in the band. Two charges' forms may lie at different places, and what is calculated from both then includes the energy of that move. A site that has no such form, as one that traps nothing, has no value. At 30 sites of ten such defects in three compositions, r²SCAN's search was repeated with up to twice the starts and other random shakes. Of their 55 forms, 51 kept their energy within 0.05 eV. The other four differed by 0.3 to 0.5 eV (20 to 35% of r²SCAN's mean gap), two each way, so a search can miss a lower form. In cells four times as large, relaxed again in r²SCAN at the lower cutoff and with no new search, 55 formation energies moved by 0.13 eV, and 39 levels by 0.12 (root mean squares; both about 9% of that gap). Those of charged added O, of two holes and of two trapped electrons moved by up to 0.5. At the same structures, 16 r²SCAN levels differed in VASP by 0.04 eV, and 47 formation energies by 0.08 (root mean squares; 3 and 6% of that gap). From each method's conduction edge, 27 two-electron levels of added O, and of N, F or Cl in an O's place, lay on average 0.60 eV higher in r²SCAN than in the RPA with G₀W₀'s edge, and 0.42 higher in HSE06 (20 and 14% of G₀W₀'s gap). DD-PBE0's and HISS's differed from the RPA's by 2 and 4% of it (root mean squares). No energy or level of this defect in an amorphous film was compared with a measurement, so those and their trends with composition are unchecked. We found no sound measured energy of a peroxide of In, Ga or Zn. In crystals, the enthalpies of making Li₂O₂, SrO₂ and BaO₂ from their metals' oxides and O₂ were compared with measured ones, at 298 K and with r²SCAN's harmonic modes. HSE06's were too high by 0.29 eV for each added O (a root mean square; 49% of their size), which misses our bar of 0.2 eV, DD-PBE0's by 49%, HISS's by 41% and r²SCAN's by 27%. HSE06's changes between metals were off by 17% of the measured changes, within our bar of 50%. HSE06's gap of amorphous InGaZnO₄ is 21% under measured ones, and DD-PBE0's and HISS's are 8 to 9% over."], "members": [{"member": "cell 1, site 81", "r²SCAN": 0.38, "HSE06": 1.17, "DD-PBE0": 1.64, "HISS": 1.6, "HSE06, relaxed": 1.19}, {"member": "cell 1, site 93", "r²SCAN": 0.42, "HSE06": 0.91, "DD-PBE0": 1.34, "HISS": 1.21, "HSE06, relaxed": 1.14}, {"member": "cell 2, site 106", "note": "A form of it settled lower while its hops were searched.", "r²SCAN": 0.49, "HSE06": 1.07, "DD-PBE0": 1.52, "HISS": 1.45, "HSE06, relaxed": 1.11}, {"member": "cell 2, site 93", "HSE06, relaxed": 0.64}, {"member": "cell 3, site 116", "note": "Its charges' forms lie 4.6 Å apart. A form of it settled lower while its hops were searched.", "r²SCAN": 0.27, "HSE06": 1.07, "DD-PBE0": 1.55, "HISS": 1.63, "HSE06, relaxed": 1.07}, {"member": "cell 3, site 140", "HSE06, relaxed": 1.0}, {"member": "cell 4, site 117", "note": "Its charges' forms lie 4.7 Å apart.", "r²SCAN": 0.31, "HSE06": 1.17, "DD-PBE0": 1.66, "HISS": 1.71}, {"member": "cell 4, site 157", "note": "A form of it settled lower while its hops were searched.", "r²SCAN": 0.3, "HSE06": 1.0, "DD-PBE0": 1.46, "HISS": 1.43, "HSE06, relaxed": 1.02}, {"member": "cell 5, site 157", "note": "A form of it settled lower while its hops were searched.", "r²SCAN": 0.19, "HSE06": 0.96, "DD-PBE0": 1.43, "HISS": 1.45, "HSE06, relaxed": 0.96}, {"member": "cell 5, site 159", "note": "A form of it settled lower while its hops were searched.", "r²SCAN": 0.24, "HSE06": 0.98, "DD-PBE0": 1.45, "HISS": 1.47, "HSE06, relaxed": 0.99}, {"member": "cell 6, site 117", "r²SCAN": 0.77, "HSE06": 1.46, "DD-PBE0": 1.92, "HISS": 1.83, "HSE06, relaxed": 1.48}, {"member": "cell 6, site 87", "note": "A form of it settled lower while its hops were searched.", "r²SCAN": 0.77, "HSE06": 1.24, "DD-PBE0": 1.68, "HISS": 1.64, "HSE06, relaxed": 1.52}, {"member": "cell 7, site 105", "note": "Its charges' forms lie 2.1 Å apart.", "HSE06": 0.99, "DD-PBE0": 1.45, "HISS": 1.37, "HSE06, relaxed": 0.97}, {"member": "cell 7, site 71", "note": "A form of it settled lower while its hops were searched.", "r²SCAN": 0.3, "HSE06": 0.72, "DD-PBE0": 1.14, "HISS": 0.9, "HSE06, relaxed": 0.95}]}, {"quantity": "the correlation energy U, which is the second electron's level less the first's, in eV"}, {"quantity": "the formation energy at charge 0, in eV", "methods_and_checks": ["Plane-wave PAW DFT in our DFT code, in periodic amorphous cells of about 72 metal atoms that a learned potential quenched and r²SCAN relaxed. r²SCAN found the structures, and the hybrids are single points there. DD-PBE0 has 1/ε∞ of exact exchange, and HISS is a double range-separated hybrid. Each site is an O that was chosen at random, apart from its cell's others. \"HSE06, relaxed\" is no single point, but has each structure converged again in HSE06. At each charge DFT relaxed starting structures about the site. Where a first round of those gave a form of the wanted sort, with an even number of electrons, a learned potential proposed more. The lowest form of that sort was taken, which needn't be the lowest in the cell. Where hops were searched, it then settled, step by step, into any lower minimum that it reaches with its charge kept, either over less than 0.2 eV or, if that minimum is no hop away, by a way no higher than its lowest hop. The film wasn't annealed about it. At −2 the added O is an oxide ion like the rest, and is taken to be the one that is left over when all O are matched to the perfect film's sites by the least movement. At 0 two O are bonded, as a peroxide. The first starts lay within about 3.5 Å of the chosen O, and were followed wherever they relaxed to. The charge −1, which has one hole within 4.2 Å of the added O, was searched from their forms. A single hole counts as trapped if two atoms have at least 0.45 of its spin in r²SCAN, by Hirshfeld's moments. r²SCAN tends to spread a hole, and to distort the film too little about it. It may find none where a hybrid would, and the hybrids' single points may bind one too weakly. That, or a missed form, would make the correlation energy U too low. So a hole was also relaxed in HSE06 directly, with the metals pushed back from one O near the defect, and the spin set there. It began from r²SCAN's lowest minimum, or from the form with no hole, and r²SCAN's starts may include its result. In \"HSE06, relaxed\", levels and comparisons between sites take the lower of the two forms, unless that hole went over 4.2 Å away. Where it's over 0.1 eV the lower, those comparisons leave out the other methods' values that involve this charge, as a film's means always do. They leave out those values in every method where HSE06's hole didn't stay at the defect, and r²SCAN's lies over 0.2 eV above one that spread or went elsewhere. A formation energy has the Fermi level at the same method's conduction edge, counts O from ½O₂ at rest, and has Kumagai and Oba's correction for a charge's images. A level (q/q′) is the Fermi level at which those charges' lowest forms tie. Unless they say otherwise, levels are counted from the same method's conduction edge in the perfect cell, with its atoms at rest, so a positive one is in the band. The valence edge is that cell's highest filled level, and a level under it means that the holes would rather be in the band. Two charges' forms may lie at different places, and what is calculated from both then includes the energy of that move. A site that has no such form, as one that traps nothing, has no value. At 30 sites of ten such defects in three compositions, r²SCAN's search was repeated with up to twice the starts and other random shakes. Of their 55 forms, 51 kept their energy within 0.05 eV. The other four differed by 0.3 to 0.5 eV (20 to 35% of r²SCAN's mean gap), two each way, so a search can miss a lower form. In cells four times as large, relaxed again in r²SCAN at the lower cutoff and with no new search, 55 formation energies moved by 0.13 eV, and 39 levels by 0.12 (root mean squares; both about 9% of that gap). Those of charged added O, of two holes and of two trapped electrons moved by up to 0.5. At the same structures, 16 r²SCAN levels differed in VASP by 0.04 eV, and 47 formation energies by 0.08 (root mean squares; 3 and 6% of that gap). From each method's conduction edge, 27 two-electron levels of added O, and of N, F or Cl in an O's place, lay on average 0.60 eV higher in r²SCAN than in the RPA with G₀W₀'s edge, and 0.42 higher in HSE06 (20 and 14% of G₀W₀'s gap). DD-PBE0's and HISS's differed from the RPA's by 2 and 4% of it (root mean squares). No energy or level of this defect in an amorphous film was compared with a measurement, so those and their trends with composition are unchecked. We found no sound measured energy of a peroxide of In, Ga or Zn. In crystals, the enthalpies of making Li₂O₂, SrO₂ and BaO₂ from their metals' oxides and O₂ were compared with measured ones, at 298 K and with r²SCAN's harmonic modes. HSE06's were too high by 0.29 eV for each added O (a root mean square; 49% of their size), which misses our bar of 0.2 eV, DD-PBE0's by 49%, HISS's by 41% and r²SCAN's by 27%. HSE06's changes between metals were off by 17% of the measured changes, within our bar of 50%. HSE06's gap of amorphous InGaZnO₄ is 21% under measured ones, and DD-PBE0's and HISS's are 8 to 9% over."], "members": [{"member": "cell 1, site 81", "r²SCAN": 0.85, "HSE06": 1.01, "DD-PBE0": 0.99, "HISS": 0.88, "HSE06, relaxed": 0.99}, {"member": "cell 1, site 93", "note": "A form of it settled lower while its hops were searched.", "r²SCAN": 0.64, "HSE06": 1.0, "DD-PBE0": 1.01, "HISS": 1.1, "HSE06, relaxed": 0.98}, {"member": "cell 2, site 106", "r²SCAN": 0.8, "HSE06": 0.93, "DD-PBE0": 0.91, "HISS": 0.76, "HSE06, relaxed": 0.92}, {"member": "cell 2, site 93", "r²SCAN": 1.01, "HSE06": 1.28, "DD-PBE0": 1.28, "HISS": 1.36, "HSE06, relaxed": 1.27}, {"member": "cell 3, site 116", "r²SCAN": 0.52, "HSE06": 0.65, "DD-PBE0": 0.63, "HISS": 0.47, "HSE06, relaxed": 0.64}, {"member": "cell 3, site 140", "r²SCAN": 0.73, "DD-PBE0": 0.8, "HISS": 0.64, "HSE06, relaxed": 0.81}, {"member": "cell 4, site 117", "r²SCAN": 0.31, "HSE06": 0.43, "DD-PBE0": 0.41, "HISS": 0.29, "HSE06, relaxed": 0.44}, {"member": "cell 4, site 157", "r²SCAN": 0.92, "HSE06": 1.05, "DD-PBE0": 1.05, "HISS": 1.06, "HSE06, relaxed": 1.06}, {"member": "cell 5, site 157", "r²SCAN": 0.87, "HSE06": 0.97, "DD-PBE0": 0.95, "HISS": 0.79, "HSE06, relaxed": 0.96}, {"member": "cell 5, site 159", "r²SCAN": 0.55, "HSE06": 0.75, "DD-PBE0": 0.74, "HISS": 0.64, "HSE06, relaxed": 0.74}, {"member": "cell 6, site 117", "r²SCAN": 0.85, "HSE06": 1.06, "DD-PBE0": 1.05, "HISS": 1.05, "HSE06, relaxed": 1.06}, {"member": "cell 6, site 87", "r²SCAN": 0.8, "HSE06": 0.91, "DD-PBE0": 0.89, "HISS": 0.71, "HSE06, relaxed": 0.87}, {"member": "cell 7, site 105", "note": "A form of it settled lower while its hops were searched.", "r²SCAN": 0.58, "HSE06": 0.8, "DD-PBE0": 0.79, "HISS": 0.81, "HSE06, relaxed": 0.8}, {"member": "cell 7, site 71", "r²SCAN": 0.64, "HSE06": 0.85, "DD-PBE0": 0.84, "HISS": 0.78, "HSE06, relaxed": 0.84}]}, {"quantity": "the formation energy at charge −1, in eV", "methods_and_checks": ["Plane-wave PAW DFT in our DFT code, in periodic amorphous cells of about 72 metal atoms that a learned potential quenched and r²SCAN relaxed. r²SCAN found the structures, and the hybrids are single points there. DD-PBE0 has 1/ε∞ of exact exchange, and HISS is a double range-separated hybrid. Each site is an O that was chosen at random, apart from its cell's others. \"HSE06, relaxed\" is no single point, but has each structure converged again in HSE06. At each charge DFT relaxed starting structures about the site. Where a first round of those gave a form of the wanted sort, with an even number of electrons, a learned potential proposed more. The lowest form of that sort was taken, which needn't be the lowest in the cell. Where hops were searched, it then settled, step by step, into any lower minimum that it reaches with its charge kept, either over less than 0.2 eV or, if that minimum is no hop away, by a way no higher than its lowest hop. The film wasn't annealed about it. At −2 the added O is an oxide ion like the rest, and is taken to be the one that is left over when all O are matched to the perfect film's sites by the least movement. At 0 two O are bonded, as a peroxide. The first starts lay within about 3.5 Å of the chosen O, and were followed wherever they relaxed to. The charge −1, which has one hole within 4.2 Å of the added O, was searched from their forms. A single hole counts as trapped if two atoms have at least 0.45 of its spin in r²SCAN, by Hirshfeld's moments. r²SCAN tends to spread a hole, and to distort the film too little about it. It may find none where a hybrid would, and the hybrids' single points may bind one too weakly. That, or a missed form, would make the correlation energy U too low. So a hole was also relaxed in HSE06 directly, with the metals pushed back from one O near the defect, and the spin set there. It began from r²SCAN's lowest minimum, or from the form with no hole, and r²SCAN's starts may include its result. In \"HSE06, relaxed\", levels and comparisons between sites take the lower of the two forms, unless that hole went over 4.2 Å away. Where it's over 0.1 eV the lower, those comparisons leave out the other methods' values that involve this charge, as a film's means always do. They leave out those values in every method where HSE06's hole didn't stay at the defect, and r²SCAN's lies over 0.2 eV above one that spread or went elsewhere. A formation energy has the Fermi level at the same method's conduction edge, counts O from ½O₂ at rest, and has Kumagai and Oba's correction for a charge's images. A level (q/q′) is the Fermi level at which those charges' lowest forms tie. Unless they say otherwise, levels are counted from the same method's conduction edge in the perfect cell, with its atoms at rest, so a positive one is in the band. The valence edge is that cell's highest filled level, and a level under it means that the holes would rather be in the band. Two charges' forms may lie at different places, and what is calculated from both then includes the energy of that move. A site that has no such form, as one that traps nothing, has no value. At 30 sites of ten such defects in three compositions, r²SCAN's search was repeated with up to twice the starts and other random shakes. Of their 55 forms, 51 kept their energy within 0.05 eV. The other four differed by 0.3 to 0.5 eV (20 to 35% of r²SCAN's mean gap), two each way, so a search can miss a lower form. In cells four times as large, relaxed again in r²SCAN at the lower cutoff and with no new search, 55 formation energies moved by 0.13 eV, and 39 levels by 0.12 (root mean squares; both about 9% of that gap). Those of charged added O, of two holes and of two trapped electrons moved by up to 0.5. At the same structures, 16 r²SCAN levels differed in VASP by 0.04 eV, and 47 formation energies by 0.08 (root mean squares; 3 and 6% of that gap). From each method's conduction edge, 27 two-electron levels of added O, and of N, F or Cl in an O's place, lay on average 0.60 eV higher in r²SCAN than in the RPA with G₀W₀'s edge, and 0.42 higher in HSE06 (20 and 14% of G₀W₀'s gap). DD-PBE0's and HISS's differed from the RPA's by 2 and 4% of it (root mean squares). No energy or level of this defect in an amorphous film was compared with a measurement, so those and their trends with composition are unchecked. We found no sound measured energy of a peroxide of In, Ga or Zn. In crystals, the enthalpies of making Li₂O₂, SrO₂ and BaO₂ from their metals' oxides and O₂ were compared with measured ones, at 298 K and with r²SCAN's harmonic modes. HSE06's were too high by 0.29 eV for each added O (a root mean square; 49% of their size), which misses our bar of 0.2 eV, DD-PBE0's by 49%, HISS's by 41% and r²SCAN's by 27%. HSE06's changes between metals were off by 17% of the measured changes, within our bar of 50%. HSE06's gap of amorphous InGaZnO₄ is 21% under measured ones, and DD-PBE0's and HISS's are 8 to 9% over."], "members": [{"member": "cell 1, site 81", "note": "Its own metals are Ga2Zn.", "r²SCAN": 0.32, "HSE06": 0.6, "DD-PBE0": 0.24, "HSE06, relaxed": 0.56}, {"member": "cell 1, site 93", "note": "Its own metals are In3Ga.", "r²SCAN": 0.04, "HSE06": 0.66, "DD-PBE0": 0.34, "HISS": 0.5, "HSE06, relaxed": 0.4}, {"member": "cell 2, site 106", "note": "Its own metals are In2Zn2.", "r²SCAN": 0.27, "HSE06": 0.66, "DD-PBE0": 0.3, "HISS": 0.3, "HSE06, relaxed": 0.53}, {"member": "cell 2, site 93", "note": "Its own metals are In2Zn.", "HSE06, relaxed": 0.19}, {"member": "cell 3, site 116", "note": "Its own metals are In2Zn.", "r²SCAN": 0.57, "HSE06": 0.74, "DD-PBE0": 0.35, "HISS": 0.07, "HSE06, relaxed": 0.71}, {"member": "cell 3, site 140", "note": "Its own metals are InGaZn2.", "HSE06, relaxed": 0.77}, {"member": "cell 4, site 117", "note": "Its own metals are InZn2.", "r²SCAN": 0.3, "HSE06": 0.52, "HISS": 0.13, "HSE06, relaxed": 0.49}, {"member": "cell 4, site 157", "note": "Its own metals are InGaZn.", "HISS": 0.2}, {"member": "cell 5, site 157", "note": "Its own metals are In2Ga.", "r²SCAN": 0.42, "HSE06": 0.65, "DD-PBE0": 0.27, "HISS": 0.1, "HSE06, relaxed": 0.6}, {"member": "cell 5, site 159", "note": "Its own metals are In2Ga.", "r²SCAN": 0.4, "HSE06": 0.62, "DD-PBE0": 0.24, "HISS": 0.07, "HSE06, relaxed": 0.56}, {"member": "cell 6, site 117", "note": "Its own metals are In2Ga.", "r²SCAN": 0.34, "HSE06": 0.58, "DD-PBE0": 0.21, "HISS": 0.18, "HSE06, relaxed": 0.55}, {"member": "cell 6, site 87", "note": "Its own metals are InZn3.", "r²SCAN": 0.3, "HSE06": 0.92, "DD-PBE0": 0.59, "HISS": 0.72, "HSE06, relaxed": 0.62}, {"member": "cell 7, site 105", "note": "Its own metals are InZn3.", "r²SCAN": 0.19, "HSE06": 0.41, "DD-PBE0": 0.04, "HISS": -0.01, "HSE06, relaxed": 0.38}, {"member": "cell 7, site 71", "note": "Its own metals are In2GaZn.", "r²SCAN": 0.14, "HSE06": 0.68, "DD-PBE0": 0.35, "HISS": 0.47, "HSE06, relaxed": 0.41}]}, {"quantity": "the formation energy at charge −2, in eV", "methods_and_checks": ["Plane-wave PAW DFT in our DFT code, in periodic amorphous cells of about 72 metal atoms that a learned potential quenched and r²SCAN relaxed. r²SCAN found the structures, and the hybrids are single points there. DD-PBE0 has 1/ε∞ of exact exchange, and HISS is a double range-separated hybrid. Each site is an O that was chosen at random, apart from its cell's others. \"HSE06, relaxed\" is no single point, but has each structure converged again in HSE06. At each charge DFT relaxed starting structures about the site. Where a first round of those gave a form of the wanted sort, with an even number of electrons, a learned potential proposed more. The lowest form of that sort was taken, which needn't be the lowest in the cell. Where hops were searched, it then settled, step by step, into any lower minimum that it reaches with its charge kept, either over less than 0.2 eV or, if that minimum is no hop away, by a way no higher than its lowest hop. The film wasn't annealed about it. At −2 the added O is an oxide ion like the rest, and is taken to be the one that is left over when all O are matched to the perfect film's sites by the least movement. At 0 two O are bonded, as a peroxide. The first starts lay within about 3.5 Å of the chosen O, and were followed wherever they relaxed to. The charge −1, which has one hole within 4.2 Å of the added O, was searched from their forms. A single hole counts as trapped if two atoms have at least 0.45 of its spin in r²SCAN, by Hirshfeld's moments. r²SCAN tends to spread a hole, and to distort the film too little about it. It may find none where a hybrid would, and the hybrids' single points may bind one too weakly. That, or a missed form, would make the correlation energy U too low. So a hole was also relaxed in HSE06 directly, with the metals pushed back from one O near the defect, and the spin set there. It began from r²SCAN's lowest minimum, or from the form with no hole, and r²SCAN's starts may include its result. In \"HSE06, relaxed\", levels and comparisons between sites take the lower of the two forms, unless that hole went over 4.2 Å away. Where it's over 0.1 eV the lower, those comparisons leave out the other methods' values that involve this charge, as a film's means always do. They leave out those values in every method where HSE06's hole didn't stay at the defect, and r²SCAN's lies over 0.2 eV above one that spread or went elsewhere. A formation energy has the Fermi level at the same method's conduction edge, counts O from ½O₂ at rest, and has Kumagai and Oba's correction for a charge's images. A level (q/q′) is the Fermi level at which those charges' lowest forms tie. Unless they say otherwise, levels are counted from the same method's conduction edge in the perfect cell, with its atoms at rest, so a positive one is in the band. The valence edge is that cell's highest filled level, and a level under it means that the holes would rather be in the band. Two charges' forms may lie at different places, and what is calculated from both then includes the energy of that move. A site that has no such form, as one that traps nothing, has no value. At 30 sites of ten such defects in three compositions, r²SCAN's search was repeated with up to twice the starts and other random shakes. Of their 55 forms, 51 kept their energy within 0.05 eV. The other four differed by 0.3 to 0.5 eV (20 to 35% of r²SCAN's mean gap), two each way, so a search can miss a lower form. In cells four times as large, relaxed again in r²SCAN at the lower cutoff and with no new search, 55 formation energies moved by 0.13 eV, and 39 levels by 0.12 (root mean squares; both about 9% of that gap). Those of charged added O, of two holes and of two trapped electrons moved by up to 0.5. At the same structures, 16 r²SCAN levels differed in VASP by 0.04 eV, and 47 formation energies by 0.08 (root mean squares; 3 and 6% of that gap). From each method's conduction edge, 27 two-electron levels of added O, and of N, F or Cl in an O's place, lay on average 0.60 eV higher in r²SCAN than in the RPA with G₀W₀'s edge, and 0.42 higher in HSE06 (20 and 14% of G₀W₀'s gap). DD-PBE0's and HISS's differed from the RPA's by 2 and 4% of it (root mean squares). No energy or level of this defect in an amorphous film was compared with a measurement, so those and their trends with composition are unchecked. We found no sound measured energy of a peroxide of In, Ga or Zn. In crystals, the enthalpies of making Li₂O₂, SrO₂ and BaO₂ from their metals' oxides and O₂ were compared with measured ones, at 298 K and with r²SCAN's harmonic modes. HSE06's were too high by 0.29 eV for each added O (a root mean square; 49% of their size), which misses our bar of 0.2 eV, DD-PBE0's by 49%, HISS's by 41% and r²SCAN's by 27%. HSE06's changes between metals were off by 17% of the measured changes, within our bar of 50%. HSE06's gap of amorphous InGaZnO₄ is 21% under measured ones, and DD-PBE0's and HISS's are 8 to 9% over."], "members": [{"member": "cell 1, site 81", "note": "Its own metals are Ga2Zn2.", "r²SCAN": -0.57, "HSE06": -0.63, "DD-PBE0": -1.36, "HISS": -1.44, "HSE06, relaxed": -0.7}, {"member": "cell 1, site 93", "note": "Its own metals are In3Ga.", "r²SCAN": -0.81, "DD-PBE0": -1.55, "HISS": -1.59, "HSE06, relaxed": -0.9}, {"member": "cell 2, site 106", "note": "Its own metals are In2Zn2. A form of it settled lower while its hops were searched.", "r²SCAN": -0.4, "HSE06": -0.53, "DD-PBE0": -1.26, "HISS": -1.4, "HSE06, relaxed": -0.69}, {"member": "cell 2, site 93", "note": "Its own metals are In3Zn.", "r²SCAN": -1.14, "HSE06": -1.43, "DD-PBE0": -2.2, "HISS": -2.58, "HSE06, relaxed": -1.5}, {"member": "cell 3, site 116", "note": "Its own metals are InGaZn2. A form of it settled lower while its hops were searched.", "r²SCAN": -0.37, "DD-PBE0": -1.25, "HISS": -1.53, "HSE06, relaxed": -0.59}, {"member": "cell 3, site 140", "note": "Its own metals are InGaZn2.", "r²SCAN": -0.37, "DD-PBE0": -1.25, "HISS": -1.52, "HSE06, relaxed": -0.59}, {"member": "cell 4, site 117", "note": "Its own metals are In2Zn2.", "r²SCAN": -0.64, "HSE06": -0.68, "DD-PBE0": -1.4, "HISS": -1.47}, {"member": "cell 4, site 157", "note": "Its own metals are InGa2Zn. A form of it settled lower while its hops were searched.", "r²SCAN": -0.74, "HSE06": -0.87, "DD-PBE0": -1.6, "HISS": -1.68, "HSE06, relaxed": -0.92}, {"member": "cell 5, site 157", "note": "Its own metals are In2Ga. A form of it settled lower while its hops were searched.", "r²SCAN": -0.55, "HSE06": -0.66, "DD-PBE0": -1.4, "HISS": -1.63, "HSE06, relaxed": -0.73}, {"member": "cell 5, site 159", "note": "Its own metals are In2Ga. A form of it settled lower while its hops were searched.", "r²SCAN": -0.52, "HSE06": -0.67, "DD-PBE0": -1.42, "HISS": -1.63, "HSE06, relaxed": -0.75}, {"member": "cell 6, site 117", "note": "Its own metals are In2Ga.", "r²SCAN": -0.19, "HSE06": -0.35, "DD-PBE0": -1.09, "HISS": -1.32, "HSE06, relaxed": -0.41}, {"member": "cell 6, site 87", "note": "Its own metals are InZn3. A form of it settled lower while its hops were searched.", "r²SCAN": -0.23, "DD-PBE0": -0.95, "HISS": -0.96, "HSE06, relaxed": -0.3}, {"member": "cell 7, site 105", "note": "Its own metals are InGaZn2.", "r²SCAN": -0.67, "HSE06": -0.84, "DD-PBE0": -1.58, "HISS": -1.77, "HSE06, relaxed": -0.91}, {"member": "cell 7, site 71", "note": "Its own metals are InGaZn2. A form of it settled lower while its hops were searched.", "r²SCAN": -0.67, "HSE06": -0.84, "DD-PBE0": -1.58, "HISS": -1.76, "HSE06, relaxed": -0.91}]}]}